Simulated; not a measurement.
{"subject": "Diffusion of one Cu adatom at a B step (with a triangular microfacet), with Ni in every second site of its edge, of Cu(111)", "series": ["Cu adatoms at a B step (with a triangular microfacet) of Cu(111), with a solute in its edge, in which the solute changes"], "substrate": "The cell has Cu₉₄Ni₂ and one adatom, in 10.07 × 11.81 Å at 90°, and is 24.2 Å high. It was cut from the fcc crystal (a = 3.561 Å in r²SCAN+rVV10), with close-packed rows along x, and its lowest 48 atoms are held. The slab is the vicinal (3 3 2) face, whose straight steps have no kinks and lie only five or six rows apart. The added element's arrangement is a chosen model, and wasn't compared with others, such as mixed, clustered or misfitted ones. The clean slab was relaxed in each semilocal method, also from one random shake, which found nothing lower by over 0.02 eV. No other reconstruction was tried, whatever the real face does.", "method": {"r²SCAN+rVV10": "Plane-wave PAW in the DFT code, with a cutoff of 510 eV (the middle of a smooth one), 3 × 3 k-points centred on Γ, Gaussian smearing of 0.15 eV extrapolated to zero, and a dipole correction. Sites and saddles were run without spin, unless a test of each found a lower magnetic state. Each site and saddle is converged to 0.03 eV/Å on DFT's own forces, and each saddle's DFT curvature along its path is negative or nearly zero, unless a doubt says otherwise. Forces had an SCF tolerance of 1e-6 eV an atom, which is looser than the default. Each energy had the default, and the program's search for lower electronic states.", "PBEsol": "Converged in the same way at its own lattice constant (+0.1%), with a cutoff of 420 eV. Its points began at r²SCAN+rVV10's, and it had no search of its own for other sites or paths.", "RPBE": "Converged in the same way at its own lattice constant (+3.2%), with a cutoff of 420 eV. Its points began at r²SCAN+rVV10's, and it had no search of its own for other sites or paths.", "search": "The learned potential PET-OMat-S v1.0.0 and then PET-OMAD-S v1.0.0, corrected to this case's 45 r²SCAN+rVV10 points, proposed the structures. From 22 unlike places it found 9 sites and traced 6 paths between sites, and 6 exchanges with one surface atom, of which DFT followed the lowest if it came within about 0.6 eV of the hops. Every energy here is DFT's, but which sites a saddle joins, and the stability of each point in other directions, rest on that corrected potential.", "left_out": "The energies have no zero-point or thermal part, and no spin–orbit coupling. The cell is neutral, and the surface has no defects but those named."}, "known_errors": ["Against 5 measured barriers along steps, r²SCAN+rVV10's median error is 35% (0.27 eV), and against 10 measured Ehrlich–Schwoebel barriers it is 0.15 eV (120% of their mean size), with 0.68 eV the worst. PBEsol's are 39% and 136%, and RPBE's 30% and 98%. Always guessing the median measured value would err by 18% and 0.05 eV (44%), so both miss our marks. It was noticed afterwards that one measured descent probably counts from a trap at the step's brink. Counted so, r²SCAN+rVV10's median error falls to 0.10 eV (85%), which still misses. Real steps have kinks, at which descent can be easier. On flat faces, mostly of metals, r²SCAN+rVV10's barriers have a median error of 26% against 87 measurements, which misses our mark of 20%.", "Against 26 measured adsorption energies of metal atoms, nearly all on metals, r²SCAN+rVV10's median error is 26% (0.53 eV; always guessing the measured median gives 15%), and it binds too strongly in 21. That misses our mark of 10%.", "A harder search from other starts, begun on another potential, was made for 7 random cases of this sort (1 slower one had not ended, and may do worse). It changed none of 27 barriers by over 0.03 eV, and 1 more had a value in only one of the searches. Rearranged structures are only met by chance, and it met one over 0.1 eV below the usual search's lowest in none of those cases.", "In 4 random cases at steps, one more layer with a finer k-mesh and more vacuum changed barriers by a mean of 0.02 eV (4% of their mean size) and at most 0.05 eV, and adsorption energies by a mean of 0.01 eV (1% or less of their mean size) and at most 0.01 eV. It changed one case's Ehrlich–Schwoebel barriers by more, from +0.09 to -0.06 eV by a hop, and from -0.07 to -0.16 by exchange. Wider terraces weren't tried. "], "meanings": "An adsorption energy is from the clean slab and the free atom, and is negative where the atom binds. The terrace's hop runs along the step, between the first and second rows behind the edge's own. A barrier for descending counts from the lowest site at the brink, or from the terrace's if the brink has none. An Ehrlich–Schwoebel barrier is the descent's saddle less that of the terrace's hop. In an exchange the adatom takes the place of an atom of the edge, and pushes it out to the step's foot. Exchange on the terrace and along the foot isn't covered, though on some (100) faces it is the terrace's easier move.", "energies_eV": {"barrier for hopping on the terrace": {"r²SCAN+rVV10": 0.07, "PBEsol": 0.074, "RPBE": 0.065}, "barrier for hopping along the step's foot": {"r²SCAN+rVV10": 0.426, "PBEsol": 0.43, "RPBE": 0.37}, "barrier for descending by a hop": {"r²SCAN+rVV10": 0.509, "PBEsol": 0.5, "RPBE": 0.376}, "Ehrlich–Schwoebel barrier, by a hop": {"r²SCAN+rVV10": 0.333, "PBEsol": 0.309, "RPBE": 0.186}, "barrier for descending by exchange": {"r²SCAN+rVV10": 0.31, "PBEsol": 0.311, "RPBE": 0.322}, "Ehrlich–Schwoebel barrier, by exchange": {"r²SCAN+rVV10": 0.134, "PBEsol": 0.12, "RPBE": 0.132}, "energy at the step's foot, from the terrace": {"r²SCAN+rVV10": -0.783, "PBEsol": -0.781, "RPBE": -0.598}, "adsorption energy at the step's foot": {"r²SCAN+rVV10": -3.914, "PBEsol": -3.853, "RPBE": -2.882}}, "agreement_between_methods": ["The barrier for hopping along the step's foot spans 0.060 eV among these 3 methods, or 15% of their mean size.", "The adsorption energy at the step's foot spans 1.032 eV among these 3 methods, or 29% of their mean size.", "Of descent by a hop and descent by exchange, descent by exchange is lower in r²SCAN+rVV10, PBEsol and RPBE.", "They agree on the sign of each energy that more than one of them gives."], "rates_per_second": {"about": "At 25, 100, 250 and 400 °C, for crossing one copy of that saddle from the site that its barrier counts from, by transition-state theory with no tunnelling or recrossing. Every method takes r²SCAN+rVV10's prefactors, which treat the adatom alone, on a held slab, as a quantum harmonic oscillator. The prefactors haven't been checked against measurements, and an error of 0.1 eV in a barrier changes a rate 49-fold at 25 °C and 5.6-fold at 400 °C.", "hopping on the terrace": {"prefactor": "1.9e12, 1.9e12, 1.9e12, 1.9e12 (from vibrations of 2.5, 2.8 and 5.7 THz at the site, and 3.6 and 5.8 THz across the saddle)", "note": "The barrier is under 3 kT from 25 °C in r²SCAN+rVV10, PBEsol and RPBE. The motion is then no longer by separate hops, and the rate is only a scale.", "r²SCAN+rVV10": "1.3e11, 2.2e11, 4.1e11, 5.8e11", "PBEsol": "1.1e11, 1.9e11, 3.7e11, 5.4e11", "RPBE": "1.5e11, 2.6e11, 4.6e11, 6.3e11", "fastest_over_slowest": "1.4, 1.3, 1.2, 1.2"}, "hopping along the step's foot": {"prefactor": "2.4e12, 2.4e12, 2.4e12, 2.4e12 (from vibrations of 2.8, 4.4 and 5.3 THz at the site, and 4.9 and 5.7 THz across the saddle)", "r²SCAN+rVV10": "1.5e5, 4.2e6, 1.9e8, 1.5e9", "PBEsol": "1.3e5, 3.7e6, 1.7e8, 1.4e9", "RPBE": "1.3e6, 2.4e7, 6.5e8, 4.0e9", "fastest_over_slowest": "10, 6.5, 3.8, 2.8"}, "descending by a hop": {"prefactor": "2.1e12, 2.0e12, 2.0e12, 2.0e12 (from vibrations of 2.4, 2.9 and 5.9 THz at the site, and 3.6 and 5.6 THz across the saddle)", "r²SCAN+rVV10": "5.1e3, 2.7e5, 2.6e7, 3.2e8", "PBEsol": "7.3e3, 3.6e5, 3.1e7, 3.7e8", "RPBE": "9.0e5, 1.7e7, 4.9e8, 3.1e9", "fastest_over_slowest": "1.8e2, 63, 19, 9.9"}, "descending by exchange": {"prefactor": "1.9e12, 1.9e12, 1.9e12, 1.9e12 (assumed to be that for hopping on the terrace, so these rates may be tenfold off or more)", "r²SCAN+rVV10": "1.1e7, 1.3e8, 2.0e9, 9.2e9", "PBEsol": "1.1e7, 1.2e8, 2.0e9, 9.1e9", "RPBE": "7.0e6, 8.7e7, 1.5e9, 7.5e9", "fastest_over_slowest": "1.6, 1.5, 1.3, 1.2"}}, "sites_and_saddles_in_r²SCAN+rVV10": {"terrace site": {"nearest_neighbours_A": "2 Cu at 2.34, 1 Cu at 2.36", "distance_beyond_the_edge's_row_A": -2.8, "height_over_the_edge's_row_A": 1.88, "most_displaced_atom_of_the_slab": "Cu, by 0.04 Å", "adatom's_Bader_charge_e": 0.05, "adatom's_Hirshfeld_moment_muB": 0.0, "change_in_the_work_function_eV": -0.27, "atoms_around_the_adatom_A": "Cu 0.00 0.00 0.00; Cu -1.29 0.99 -1.69; Cu 1.30 0.98 -1.69; Cu 0.00 -1.18 -2.05; Ni 0.00 3.03 -1.42; Cu -2.51 -1.16 -2.03; Cu 2.52 -1.16 -2.03; Cu -1.26 -0.08 -3.93; Cu 1.26 -0.08 -3.93; Cu 0.00 2.08 -3.58"}, "saddle on the terrace": {"energy_over_the_terrace_site_eV": 0.07, "nearest_neighbours_A": "2 Cu at 2.29, 2 Cu at 2.72", "distance_beyond_the_edge's_row_A": -3.22, "height_over_the_edge's_row_A": 1.87, "most_displaced_atom_of_the_slab": "Cu, by 0.12 Å", "adatom's_Bader_charge_e": 0.04, "adatom's_Hirshfeld_moment_muB": 0.0, "change_in_the_work_function_eV": -0.25, "adatom's_rough_share_of_the_motion_along_the_path": 0.97, "atoms_around_the_adatom_A": "Cu 0.00 0.00 0.00; Cu 0.66 -0.80 -2.04; Cu -0.68 1.46 -1.63; Cu -1.83 -0.73 -1.86; Cu 1.83 1.34 -1.50; Cu -0.62 -2.89 -2.32; Cu 0.62 3.51 -1.27; Cu 3.16 -0.75 -1.95; Cu -3.16 1.40 -1.58; Cu -0.62 0.34 -3.86; Cu 1.91 -2.90 -2.34"}, "site at the brink": {"energy_over_the_terrace_site_eV": -0.105, "nearest_neighbours_A": "1 Ni at 2.30, 2 Cu at 2.37", "distance_beyond_the_edge's_row_A": -1.24, "height_over_the_edge's_row_A": 1.85, "most_displaced_atom_of_the_slab": "Ni, by 0.05 Å", "adatom's_Bader_charge_e": 0.02, "adatom's_Hirshfeld_moment_muB": 0.0, "change_in_the_work_function_eV": -0.23, "atoms_around_the_adatom_A": "Cu 0.00 0.00 0.00; Ni 0.00 1.55 -1.70; Cu 1.27 -0.58 -1.91; Cu -1.27 -0.58 -1.91; Cu 2.50 1.54 -1.57; Cu -2.50 1.54 -1.57; Cu 0.00 -2.70 -2.28; Cu 0.00 0.55 -3.84"}, "saddle of the descent by a hop": {"energy_over_the_terrace_site_eV": 0.404, "nearest_neighbours_A": "1 Ni at 2.26, 1 Cu at 2.31", "distance_beyond_the_edge's_row_A": 0.96, "height_over_the_edge's_row_A": 1.58, "most_displaced_atom_of_the_slab": "Cu, by 0.05 Å", "adatom's_Bader_charge_e": 0.01, "adatom's_Hirshfeld_moment_muB": 0.0, "change_in_the_work_function_eV": -0.15, "adatom's_rough_share_of_the_motion_along_the_path": 0.97, "atoms_around_the_adatom_A": "Cu 0.00 0.00 0.00; Ni 1.17 -0.70 -1.80; Cu -1.43 -0.66 -1.70; Cu -0.13 -2.76 -2.01; Cu -0.13 0.51 -3.46; Cu 3.64 -0.66 -1.72; Cu 2.39 -2.78 -2.04"}, "saddle of the descent by exchange": {"energy_over_the_terrace_site_eV": 0.204, "nearest_neighbours_A": "1 Cu at 2.28, 1 Cu at 2.32, 1 Cu at 2.44", "distance_beyond_the_edge's_row_A": -0.8, "height_over_the_edge's_row_A": 1.52, "most_displaced_atom_of_the_slab": "Cu, by 0.78 Å", "adatom's_Bader_charge_e": 0.0, "adatom's_Hirshfeld_moment_muB": 0.0, "change_in_the_work_function_eV": -0.11, "adatom's_rough_share_of_the_motion_along_the_path": 0.32, "atoms_around_the_adatom_A": "Cu 0.00 0.00 0.00; Cu 0.33 1.83 -1.33; Cu -1.04 -1.16 -1.71; Cu 1.49 -1.04 -1.62; Ni -2.06 0.98 -1.38; Ni 2.71 1.05 -1.41; Cu 0.26 0.11 -3.48; Cu 0.26 -3.22 -2.04; Cu -3.51 -1.05 -1.66; Cu -1.03 2.25 -3.20"}, "site at the step's foot": {"energy_over_the_terrace_site_eV": -0.783, "nearest_neighbours_A": "1 Cu at 2.35, 1 Cu at 2.42, 1 Ni at 2.43, 1 Cu at 2.47, 1 Cu at 2.48", "distance_beyond_the_edge's_row_A": 2.12, "height_over_the_edge's_row_A": -0.06, "most_displaced_atom_of_the_slab": "Cu, by 0.09 Å", "adatom's_Bader_charge_e": 0.0, "adatom's_Hirshfeld_moment_muB": 0.0, "change_in_the_work_function_eV": -0.01, "atoms_around_the_adatom_A": "Cu 0.00 0.00 0.00; Cu -0.08 -0.95 -2.15; Cu 1.19 1.23 -1.71; Ni 1.16 -2.10 -0.36; Cu -1.34 1.21 -1.69; Cu -1.34 -2.06 -0.28; Cu 2.43 -0.90 -2.05; Cu -2.61 -0.91 -2.06; Cu -0.08 3.34 -1.34; Cu 1.18 -3.10 -2.52; Cu 1.18 0.12 -4.00"}, "saddle along the step's foot": {"energy_over_the_terrace_site_eV": -0.357, "nearest_neighbours_A": "1 Cu at 2.27, 1 Cu at 2.29, 2 Cu at 2.53", "distance_beyond_the_edge's_row_A": 2.12, "height_over_the_edge's_row_A": -0.06, "most_displaced_atom_of_the_slab": "Cu, by 0.19 Å", "adatom's_Bader_charge_e": 0.06, "adatom's_Hirshfeld_moment_muB": 0.0, "change_in_the_work_function_eV": -0.04, "adatom's_rough_share_of_the_motion_along_the_path": 0.91, "atoms_around_the_adatom_A": "Cu 0.00 0.00 0.00; Cu 0.00 1.32 -1.85; Cu 0.00 -2.28 -0.25; Cu -1.24 -0.90 -2.02; Cu 1.24 -0.90 -2.02; Cu 2.50 1.21 -1.68; Cu -2.50 1.21 -1.68; Ni -2.48 -2.13 -0.34; Ni 2.49 -2.13 -0.34; Cu 1.27 3.36 -1.36; Cu -1.27 3.36 -1.36; Cu 0.00 -3.11 -2.51; Cu 0.00 0.11 -4.01"}}, "clean_surface": {"work_function_eV": {"r²SCAN+rVV10": 4.74, "PBEsol": 4.77, "RPBE": 4.44}}, "free_atom": {"moment_muB": {"r²SCAN+rVV10": 1.0, "PBEsol": 1.0, "RPBE": 1.0}}, "run_times": ["r²SCAN+rVV10 relaxation of a bulk metal in the DFT code (1 atoms): 8 s on 8 vCPUs (AMD EPYC).", "r²SCAN+rVV10 relaxation of a clean slab (96 atoms): 1,685 s on 16 vCPUs (AMD EPYC).", "search for sites and paths on the learned potential PET-OMat-S v1.0.0 (97 atoms): 463 s on 8 vCPUs (AMD EPYC).", "r²SCAN+rVV10 single points that steer the search in the DFT code, 7 runs (97 atoms): 219 to 858 s each on 16 vCPUs (AMD EPYC, Intel Xeon).", "search for sites and paths on the learned potential PET-OMAD-S v1.0.0, corrected to the DFT points so far, 5 runs (97 atoms): 232 to 514 s each on 8 vCPUs (AMD EPYC, Intel Xeon).", "r²SCAN+rVV10 points that settle a minimum, and its search for lower states, in the DFT code, 5 runs (97 atoms): 1,081 to 1,927 s each on 16 vCPUs (AMD EPYC).", "r²SCAN+rVV10 points that settle a saddle, and its search for lower states, in the DFT code, 6 runs (97 atoms): 949 to 3,088 s each on 16 vCPUs (AMD EPYC, Intel Xeon).", "r²SCAN+rVV10 single point of a clean slab, with the search for lower states, in the DFT code (96 atoms): 1,185 s on 16 vCPUs (AMD EPYC).", "r²SCAN+rVV10 states of a free atom in the DFT code (1 atoms): 30 s on 8 vCPUs (AMD EPYC).", "r²SCAN+rVV10 single points for the adatom's vibrations in the DFT code, 6 runs (97 atoms): 305 to 593 s each on 16 vCPUs (AMD EPYC).", "PBEsol relaxation of a bulk metal in the DFT code (1 atoms): 7 s on 8 vCPUs (AMD EPYC).", "PBEsol relaxation of a clean slab, 2 runs (96 atoms): 46 to 594 s each on 16 vCPUs (AMD EPYC, Intel Xeon).", "PBEsol single point of a clean slab, with the search for lower states, in the DFT code (96 atoms): 435 s on 16 vCPUs (AMD EPYC).", "PBEsol states of a free atom in the DFT code (1 atoms): 11 s on 8 vCPUs (AMD EPYC).", "PBEsol points that settle a minimum, and its search for lower states, in the DFT code, 3 runs (97 atoms): 371 to 552 s each on 16 vCPUs (AMD EPYC).", "PBEsol points that settle a saddle, and its search for lower states, in the DFT code, 6 runs (97 atoms): 407 to 651 s each on 16 vCPUs (AMD EPYC, Intel Xeon).", "RPBE relaxation of a bulk metal in the DFT code (1 atoms): 6 s on 8 vCPUs (AMD EPYC).", "RPBE relaxation of a clean slab, 2 runs (96 atoms): 46 to 475 s each on 16 vCPUs (AMD EPYC).", "RPBE single point of a clean slab, with the search for lower states, in the DFT code (96 atoms): 650 s on 16 vCPUs (AMD EPYC).", "RPBE states of a free atom in the DFT code (1 atoms): 11 s on 8 vCPUs (AMD EPYC).", "RPBE points that settle a minimum, and its search for lower states, in the DFT code, 3 runs (97 atoms): 592 to 1,372 s each on 16 vCPUs (Intel Xeon).", "RPBE points that settle a saddle, and its search for lower states, in the DFT code, 6 runs (97 atoms): 469 to 891 s each on 16 vCPUs (AMD EPYC, Intel Xeon)."]}